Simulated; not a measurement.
{"formula": "SrLa5P6", "space_group": "C2/m", "property": "Bader charges", "method": {"name": "r²SCAN+rVV10, with Bader's analysis of the density", "program": "our DFT code", "known_error": "In our tests on over 100 crystals, our DFT code's and VASP's mean charges of an element differed by 0.01 e in the median, and by about 0.3 e at most, in perchlorates, where our DFT code's match a calculation with all the electrons."}, "notes": ["A Bader charge is not an oxidation state: in a salt it's usually smaller, and in an alloy it also counts how the atoms share the space.", "Our own script averages the atoms' charges, and gives any maximum of the density on a bond between two like atoms of a non-metal or metalloid to those atoms.", "Electrons between the atoms, as in an electride, count as an atom's unless the density has a maximum there."], "structure": {"cell": {"a": 7.433, "b": 12.881, "c": 7.424, "beta": 109.5}, "sites": [["Sr", "2a", 0, 0, 0], ["La", "2d", 0, 0.5, 0.5], ["La", "4g", 0, 0.333, 0], ["La", "4h", 0, 0.1652, 0.5], ["P", "4i", 0.2572, 0, 0.7456], ["P", "8j", 0.2441, 0.3289, 0.7461]], "relaxed_in": "r²SCAN+rVV10", "starting_structure": "a calculated one from the Alexandria database"}, "values": {"mean_charges_e": {"Sr": 1.43, "La": 1.71, "P": -1.66}, "mean_basin_volumes_Å3": {"Sr": 19.2, "La": 22.5, "P": 33.9}}, "ground_state": {"method": "r²SCAN+rVV10", "program": "our DFT code", "energy_above_hull_meV_per_atom": 59, "magnetic_order": "none"}, "run_times": {"this_property": ["Our DFT code, r²SCAN+rVV10 single point with Bader charges (12 atoms, 288 k-points): 12 s on 16 vCPUs (AMD EPYC)."]}}